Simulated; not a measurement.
{"formula": "Ba6Sr2RhPt", "space_group": "Fm-3m", "property": "optical response and colour of a metal", "method": {"name": "r²SCAN", "program": "dft", "known_error": "In our tests on 21 metals, its reflectance near 633 nm missed the measured one by 4 percentage points in the median, but by 19 to 28 in copper, TiN and AuAl₂, and in an earlier test by 38 in VN."}, "notes": ["The spectrum is that of independent particles, without local fields or spin–orbit coupling. The free electrons' damping isn't calculated, but taken as 0.1 eV. The transitions between bands are smeared by 0.1 eV, and their lifetimes, which would smooth peaks and dips, are left out.", "A reflectance is a flat surface's at normal incidence, and the colour is that of its mirror reflection in daylight. They and ε are means over polarisations. The film is free-standing and has that mean ε, and the sunlight is AM1.5G. The sphere is far smaller than the wavelength, and a value for a range is a mean over photon energy. The dip is the lowest clear local minimum from 390 to 750 nm, and its place is only rough.", "The lowest plasmon is taken as the first energy at which ε₁ rises through zero with an ε₂ under 2, or under 5 if that zero is sharp. The strongest peak of energy loss can lie far higher."], "values": {"unscreened_plasma_energy_of_free_electrons_eV": 2.45, "lowest_plasmon_eV": 5.32, "interband_onset_eV": null, "reflectance_percent": {"450 nm": 48, "550 nm": 49, "633 nm": 52, "650 nm": 51}, "permittivity_at_633_nm": {"ε1": -3.3, "ε2": 13}, "dip_in_reflectance": {"wavelength_nm": 480, "reflectance_percent": 39}, "interband_ε2": {"0.5 eV": 36, "0.75 eV": 25, "1 eV": 20, "1.25 eV": 19, "1.5 eV": 13, "2 eV": 12, "3 eV": 5.7, "5 eV": 1.9}, "plasmonic_quality_−ε1/ε2_at_633_nm": 0.26, "colour_CIELAB": {"L*": 76, "a*": 6, "b*": 4, "C*": 7}, "sunlight_absorbed_by_an_opaque_piece_percent": 48, "daylight_through_a_10_nm_film_percent": 45, "absorption_of_a_small_sphere_in_water_um2_per_um3": {"400 to 700 nm": 33, "700 to 1350 nm": 9.3}, "mean_interband_ε2_from_800_to_2500_nm": 21}, "structure": {"cell": {"a": 12.608}, "sites": [["Ba", "24e", 0.2472, 0, 0], ["Sr", "8c", 0.25, 0.25, 0.25], ["Rh", "4a", 0, 0, 0], ["Pt", "4b", 0.5, 0.5, 0.5]], "relaxed_in": "r²SCAN", "starting_structure": "a calculated one from the Alexandria database"}, "ground_state": {"method": "r²SCAN", "program": "dft", "energy_above_hull_meV_per_atom": 58, "magnetic_order": "none"}, "notes_on_the_results": {"notes": ["With the transitions between bands, the lowest plasmon lies at 5.32 eV, where the mean ε₁ rises through zero and ε₂, with the free electrons' part, is 1.8.", "Up to 8 eV, the mean ε₂ of the transitions between bands has local peaks of 9.2 at 2.7 eV and 2.6 at 5.8 eV. It is already over 1 at 0.3 eV, the lowest energy that is looked at, so no onset is given. A clear window, in which it stays under 1 just above the plasmon, is looked for only where the plasmon lies under 5 eV.", "Between 0.5 and 5 eV, a small sphere of it in water absorbs with its most prominent peak at 4.04 eV, where its cross-section for each volume is 128 μm² per μm³ and ε is −2.1 + 2.6i. The sphere's plasmon needs ε₁ near −3.5 and a small ε₂."]}, "run_times": {"this_property": ["r²SCAN single point with independent-particle optics (10 atoms, 5×5×5 k-mesh, 237 bands, k·p interpolation between the k-points): 97 s on 4 vCPUs (AMD EPYC)."]}}